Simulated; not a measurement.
{"formula": "Sc6Al2N", "space_group": "Fm-3m", "property": "plasma frequency and Fermi velocity", "method": {"name": "r²SCAN", "program": "The DFT code and BoltzTraP2 26.3.1", "known_error": "In our tests on 28 metals, its plasma frequencies missed the measured ones by 13% in the median and were mostly too high, most of all in the magnets Fe and FeSn, at 1.7 and 2.6 times the measured."}, "notes": ["BoltzTraP2 interpolated the bands from 56 irreducible k-points. The sums over the Fermi surface are at 300 K, without spin–orbit coupling. The plasma frequency is Drude's, unscreened. All electrons are taken to have one mean free path λ, which isn't calculated. Correlations that make electrons heavier are left out.", "These are the figures of the magnetic order that is given, and can change much with that order."], "caution": "The crystal's structure or ground state is in some doubt; see the notes after the results.", "structure": {"cell": {"a": 8.867}, "sites": [["Sc", "24e", 0.2454, 0, 0], ["Al", "8c", 0.25, 0.25, 0.25], ["N", "4a", 0, 0, 0]], "relaxed_in": "r²SCAN", "starting_structure": "a calculated one from the Alexandria database"}, "values": {"plasma_frequency_eV": 2.73, "rms_fermi_velocity_1e5_m_per_s": 2.49, "resistivity_times_mean_free_path_1e-16_ohm_m2": 17.1, "spin_polarisation_of_current_percent": 3}, "ground_state": {"method": "r²SCAN", "program": "dft", "energy_above_hull_meV_per_atom": 50, "magnetic_order": "ferromagnetic", "kind_of_order_is_decided_in_this_method": false}, "notes_on_the_results": {"notes": ["The mean plasma frequency is 1.96 eV for the majority spin and 1.90 eV for the minority spin, which add in squares. In these sums the two spins have 0.45 and 0.44 states per eV and atom, with root-mean-square velocities of 2.52 and 2.47 × 10⁵ m/s. With one relaxation time, the current's spin polarisation is 3%, in favour of the majority spin.", "The remaining notes are on the crystal's structure and ground state.", "The magnetic order is undecided, since the lowest states are too close to rank with confidence. DFT often gives a metal weak moments that the real one lacks, so this one's may not be real."]}, "run_times": {"this_property": ["r²SCAN single point with band energies (9 atoms, 8×8×8 k-mesh, bands at 22 k-points, spin-polarised): 15 s on 4 vCPUs (AMD EPYC).", "r²SCAN single point with band energies, 2 runs (9 atoms, 8×8×8 k-mesh, spin-polarised): 11 s (bands at 56 k-points) and 14 s (bands at 320 k-points) on 16 vCPUs (AMD EPYC).", "BoltzTraP2, band interpolation and Boltzmann transport, 2 runs (9 atoms, 11 bands): 11 s (22 irreducible k-points) and 11 s (56 irreducible k-points) on 4 vCPUs (AMD EPYC).", "Together these used 9.1 vCPU-minutes."]}}